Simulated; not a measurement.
{"formula": "NaAg2OsCl8", "space_group": "P2/m", "property": "relaxed structure and formation energy", "method": {"name": "r²SCAN+rVV10", "program": "dft", "known_error": "On layered crystals in our tests, it missed measured formation enthalpies by 0.08 eV per atom and volumes by 1.9% on average. Its competing phases and elements may have used any of our builds. Put on one zero, their energies agreed within 0.13 meV per atom in nine of ten, but about one magnetic run in fifty ended in another state."}, "notes": ["The values with spin–orbit coupling rest on a further run, with no atom moved and the spins started along c. All the others leave it out.", "The hull is built from a list of measured and predicted phases of these elements, in the same method. Most of those were relaxed by a learned potential and then loosely by DFT, which in a few left the potential's cell as it was.", "In our tests the cohesive energies of 22 transition metals missed by 0.4 eV per atom on average, and a compound carries its elements' errors in proportion.", "A label such as Cl1 counts that element's sites, in the structure's order.", "The formation energy is relative to bcc Na, fcc Ag, hcp Os and Cl₂ molecules.", "Our list of phases has no other structure of this formula, so none was compared.", "Without a U, r²SCAN+rVV10 can turn an insulating oxide or halide with moments into a metal.", "The magnetic orders were compared without spin–orbit coupling, which is strong on Os, and can change which is lowest.", "r²SCAN+rVV10 can give a metal moments that are too large, or that the real one lacks, and can choose the wrong order."], "caution": "Some of these results are doubtful; see the notes after them.", "values": {"formation_energy_eV_per_atom": -0.899, "energy_above_hull_meV_per_atom": 40, "cohesive_energy_eV_per_atom": 3.11, "band_gap_eV": 0.0, "states_at_fermi_level_per_eV_per_atom": 0.2, "unenhanced_sommerfeld_coefficient_mJ_per_K2_per_mol_of_atoms": 0.47, "density_g_per_cm3": 4.18, "volume_Å3_per_atom": 23.61, "magnetic_order": "antiferromagnetic", "kind_of_order_is_decided_in_this_method": true, "net_moment_μB_per_formula_unit": 0.0, "formation_energy_with_spin_orbit_eV_per_atom": -0.902, "band_gap_with_spin_orbit_eV": 0.0, "states_at_fermi_level_with_spin_orbit_per_eV_per_atom": 0.24, "dimensions_of_bonding": 2, "is_polar": false, "nearest_neighbours_Å": {"Os–Cl": 2.32, "Ag–Cl": 2.53, "Na–Cl": 2.69}, "neighbours": {"Na": "6 Cl (2 at 2.69 and 4 at 2.80 Å) [NaCl₆ octahedron, angles 73 to 107°]", "Ag": "6 Cl (2 at 2.53, 2 at 2.70 and 2 at 2.90 Å) [AgCl₆ octahedron, uneven bonds, angles 71 to 101°]", "Os": "6 Cl at 2.32 Å [OsCl₆ octahedron]", "Cl1": "2 Ag at 2.53 Å and 1 Na at 2.69 Å", "Cl2": "1 Os at 2.32 Å and 2 Ag at 2.70 Å", "Cl3": "1 Os at 2.32 Å, 1 Na at 2.80 Å and 1 Ag at 2.90 Å"}, "shortest_distances_of_other_pairs_Å": {"Ag–Ag": 3.59, "Na–Ag": 3.78, "Na–Os": 3.87, "Ag–Os": 3.92}, "lowest_mixture_of_other_formulas": [{"formula": "AgOsCl6", "space_group": "P4_2/m", "share_of_atoms": 0.667, "formation_energy_eV_per_atom": -0.704, "structure_is_by_analogy": true}, {"formula": "AgCl", "space_group": "Fm-3m", "share_of_atoms": 0.167, "formation_energy_eV_per_atom": -0.673, "structure_is_from": "the Materials Project"}, {"formula": "NaCl", "space_group": "Fm-3m", "share_of_atoms": 0.167, "formation_energy_eV_per_atom": -2.147, "structure_is_from": "the Materials Project"}], "energy_above_that_mixture_meV_per_atom": 40}, "structure": {"cell": {"a": 5.972, "b": 7.746, "c": 6.654, "beta": 113.02}, "sites": [["Na", "1a", 0, 0, 0], ["Ag", "2k", 0, 0.2315, 0.5], ["Os", "1b", 0, 0.5, 0], ["Cl", "2m", 0.263, 0, 0.7509], ["Cl", "2n", 0.2068, 0.5, 0.7681], ["Cl", "4o", 0.2604, 0.2905, 0.2185]], "relaxed_in": "r²SCAN+rVV10", "before_relaxation": {"source": "a calculated one from the Alexandria database", "space_group": "P2/m", "cell": {"a": 6.454, "b": 7.898, "c": 6.876, "beta": 112.87}, "sites": [["Na", "1a", 0, 0, 0], ["Ag", "2k", 0, 0.2315, 0.5], ["Os", "1b", 0, 0.5, 0], ["Cl", "2m", 0.2385, 0, 0.747], ["Cl", "2n", 0.1844, 0.5, 0.766], ["Cl", "4o", 0.244, 0.2935, 0.2088]]}}, "notes_on_the_results": {"notes": ["DFT reaches this structure both by itself and after a learned potential has taken the relaxation's first steps. No distortion of lower symmetry was looked for, except any that an order of spins or orbitals brings, so the crystal may be unstable against one.", "The states at the Fermi level are averaged over about 0.1 eV. Its bands overlap so little that this average may be what gives it most of them, so they and the Sommerfeld coefficient are only rough.", "Through its 6 Cl, Na shares edges with 4 Ag and 2 Os. Through its 6 Cl, Ag shares edges with 2 Na, 2 Ag and 2 Os. Through its 6 Cl, Os shares edges with 2 Na and 4 Ag.", "The strongest bonds, judged by their lengths, form layers, and the shortest contact between those is Cl–Cl at 3.42 Å.", "It has no gap, as the valence and conduction bands overlap, by at least 0.06 eV.", "With spin–orbit coupling it has no gap, as the valence and conduction bands overlap by at least 0.03 eV. Without it there is none, as they overlap by at least 0.06 eV. The two overlaps come from different k-points, so a change in them needn't all be the coupling's."]}, "run_times": {"relaxation_and_ground_state": ["The learned potential PET-MAD, first guess at the structure, which DFT may not use (12 atoms): 11 s on 4 vCPUs (Intel Xeon).", "r²SCAN+rVV10 single point, 3 runs (12 atoms): from 17 s (72 k-points, light settings) to 25 s (45 k-points, spin-polarised) on 4 vCPUs (Intel Xeon), summing to 66 s.", "r²SCAN+rVV10 single point, 28 runs (spin-polarised, light settings): from 6 s (12 atoms, 72 k-points) to 27 s (24 atoms, 36 k-points) on 16 vCPUs, summing to 7.2 min.", "r²SCAN+rVV10 relaxation, 6 runs (spin-polarised): from 12 s (12 atoms, 48 k-points, 2 steps) to 1.8 min (24 atoms, 200 k-points, 5 steps) on 16 vCPUs, summing to 3.8 min.", "r²SCAN+rVV10 single point with band energies, 2 runs (24 atoms, 200 k-points, spin-polarised): 2.3 min (bands at 14 k-points) and 2.6 min (bands at 120 k-points) on 16 vCPUs (Intel Xeon).", "r²SCAN+rVV10 single point with density of states (24 atoms, 32 k-points, 256-point k-mesh for the density of states, spin-polarised): 33 s on 16 vCPUs (AMD EPYC).", "r²SCAN+rVV10+SOC single point with density of states (24 atoms, 32 k-points, 256-point k-mesh for the density of states): 2.9 min on 16 vCPUs (Intel Xeon).", "r²SCAN+rVV10+SOC single point with band energies (24 atoms, 32 k-points, bands at 13 k-points): 82 s on 16 vCPUs (Intel Xeon).", "Together these used 5.6 vCPU-hours."]}}